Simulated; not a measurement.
{"formula": "PdSO4", "space_group": "C2/c", "property": "band gap", "method": {"name": "HSE06, without phonons or spin–orbit coupling, but for the values that name the coupling", "program": "dft", "known_error": "We have no test on such crystals, and in our tests on nine compounds of Pd, Pt or Ir without moments, none an oxide, fluoride or chloride, HSE06 missed the measured gap by 0.3 eV on average, either way."}, "notes": ["If this gap lies between the filled and the empty d levels of Pd, excitations within that shell can absorb light far below it.", "Coordinates of k are in the reciprocal axes of the conventional cell."], "caution": "The crystal's structure or ground state is in some doubt; see the notes after the results.", "structure": {"cell": {"a": 7.476, "b": 6.01, "c": 7.693, "beta": 99.64}, "sites": [["Pd", "4c", 0.25, 0.25, 0], ["S", "4e", 0, 0.078, 0.25], ["O", "8f", 0.0135, 0.2176, 0.0933], ["O", "8f", 0.1681, 0.0578, 0.7856]], "relaxed_in": "r²SCAN", "starting_structure": "a calculated one from the Materials Project"}, "values": {"band_gap_eV": 3.16, "gap_type": "direct", "valence_top_at": "zone-boundary point k = (1, 0, 0)", "conduction_bottom_at": "zone-boundary point k = (1, 0, 0)", "least_direct_gap_eV": 3.16, "band_gap_with_spin_orbit_eV": 3.14}, "ground_state": {"method": "r²SCAN", "program": "dft", "energy_above_hull_meV_per_atom": 9, "band_gap_eV": 1.47, "magnetic_order": "none"}, "notes_on_the_results": {"notes": ["The gap with spin–orbit coupling is HSE06's, less the 0.02 eV that the coupling takes from the gap in r²SCAN on this structure.", "The remaining notes are on the crystal's structure and ground state.", "The crystal lies 9 meV per atom above another structure of this formula, one from OQMD in space group P4_2/m."]}, "run_times": {"this_property": ["HSE06 single point (12 atoms, 108 k-points): 34 s on 16 vCPUs (AMD EPYC).", "r²SCAN+SOC single point with band energies (12 atoms, 63 k-points, with a search for the band edges): 57 s on 16 vCPUs (AMD EPYC).", "Together these used 24 vCPU-minutes.", "Of these, the runs added for a study of the band edges with spin–orbit coupling used 15 vCPU-minutes."]}}